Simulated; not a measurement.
{"formula": "CdMn5Br12", "space_group": "C2/m", "property": "magnetic ground state among collinear orders", "method": {"name": "r²SCAN+U+rVV10 (U = 1.7 eV on Mn)", "program": "dft", "known_error": "On oxides and halides with a U in our tests, it told rightly whether a magnet has a net moment or is an antiferromagnet in 158 of 184, missed measured ordered moments by 0.3 μB on average, and gave an order to 10 of 11 that really have none. Its competing phases and elements may have used any of our builds. Put on one zero, their energies agreed within 0.13 meV per atom in nine of ten, but about one magnetic run in fifty ended in another state."}, "notes": ["The moments are spins alone, and a site's is that within a sphere whose radius is about 0.4 of its atom's shortest bond.", "A label such as Mn1 counts that element's sites, in the structure's order.", "In our tests on five chlorides and bromides, the gap in r²SCAN with a U was up to 1.5 eV too narrow."], "caution": "Some of these results are doubtful; see the notes after them.", "structure": {"cell": {"a": 6.724, "b": 11.646, "c": 12.723, "beta": 100.14}, "sites": [["Cd", "2a", 0, 0, 0], ["Mn", "2d", 0, 0.5, 0.5], ["Mn", "4g", 0, 0.3334, 0], ["Mn", "4h", 0, 0.1667, 0.5], ["Br", "4i", 0.2066, 0, 0.6205], ["Br", "4i", 0.3831, 0, 0.1232], ["Br", "8j", 0.2068, 0.3334, 0.6204], ["Br", "8j", 0.13, 0.171, 0.8768]], "relaxed_in": "r²SCAN+U+rVV10 (U = 1.7 eV on Mn)", "starting_structure": "a guess, made by putting other elements into another crystal's structure, and relaxing or resizing it with learned potentials"}, "values": {"magnetic_order": "ferrimagnetic", "kind_of_order_is_decided_in_this_method": false, "net_moment_μB_per_formula_unit": 5.0, "magnetisation_T": 0.12, "site_moments_μB": {"Mn1": 4.57, "Mn2": -4.56, "Mn3": 4.57, "Br1": 0.07, "Br2": -0.04, "Br3": 0.07, "Br4": -0.04}, "list_of_orders": [{"order": "the ground state's order (spins opposed in none of the Mn1–Mn3 pairs at 3.88 Å and all of the Mn1–Mn2 pairs at 6.65 Å)", "energy_meV_per_magnetic_atom": -0.7}, {"order": "spins opposed in none of the Mn1–Mn3 pairs at 3.88 Å and half of the Mn1–Mn2 pairs at 6.65 Å", "energy_meV_per_magnetic_atom": -0.3}, {"order": "parallel spins", "energy_meV_per_magnetic_atom": 0}, {"order": "spins opposed in all of the Mn1–Mn3 pairs at 3.88 Å and none of the Mn1–Mn2 pairs at 6.65 Å", "energy_meV_per_magnetic_atom": 0.8}]}, "ground_state": {"method": "r²SCAN+U+rVV10", "program": "dft", "energy_above_hull_meV_per_atom": 1}, "notes_on_the_results": {"notes": ["By their coarse meshes of k-points, the list's energies can be several meV off.", "The magnetic order is undecided, since the lowest states are too close to rank with confidence. One of them has opposed spins and no net moment, and the values are for another. Spins are parallel out to 3.88 Å, and opposed in all of the Mn1–Mn2 pairs at 6.65 Å and in all of the Mn2–Mn3 pairs at 6.65 Å.", "This is the lowest state found from 36 collinear starts. The list's distances and energies, per Mn, are from rougher runs with fewer k-points, on the structure relaxed from parallel spins. With the full k-points, and relaxed only where that promised a gain, this state lies 0.7 meV per Mn below parallel spins. Relaxing this order promised next to no gain, so its structure is the one to which the parallel start relaxed. In the rougher runs, an opposed order at +0.2 meV per Mn has a gap in r²SCAN+U+rVV10 that is 0.20 eV wider than parallel spins'. The list leaves out further states, from +0.2 up."]}}